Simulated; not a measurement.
{"formula": "Bi2CuO3(SO4)", "space_group": "C2/c", "property": "Bader charges", "method": {"name": "r²SCAN+U (U = 3 eV on Cu), with Bader's analysis of the density", "program": "our DFT code", "known_error": "In our tests on over 100 crystals, our DFT code's and VASP's mean charges of an element differed by 0.01 e in the median, and by about 0.3 e at most, in perchlorates, where our DFT code's match a calculation with all the electrons."}, "notes": ["Sites are numbered by element in the order of the structure's list, and are given only where an element's atoms differ by 0.05 e or more.", "A Bader charge is not an oxidation state: in a salt it's usually smaller, and in an alloy it also counts how the atoms share the space.", "Our own script averages the atoms' charges, and gives any maximum of the density on a bond between two like atoms of a non-metal or metalloid to those atoms.", "The values leave out spin–orbit coupling.", "The remaining notes are on the crystal's structure and ground state.", "In our tests on ten oxides and oxychlorides of divalent Cu, the gap in r²SCAN with a U missed measured ones by 0.4 eV on average, and was from 1.0 too narrow to 0.4 too wide.", "r²SCAN+U can choose the wrong magnetic order, or give one to a crystal that really has none.", "Where Cu is beyond divalent, the gap and the moments can be false: r²SCAN with a U gave both to LaCuO₃, whose films are paramagnetic metals (Wang et al., arXiv:2504.07369, 2025)."], "structure": {"cell": {"a": 20.121, "b": 5.395, "c": 14.227, "beta": 128.79}, "sites": [["Bi", "8f", 0.0861, 0.0432, 0.2393], ["Bi", "8f", 0.2288, 0.0011, 0.0697], ["Cu", "8f", 0.0838, 0.458, 0.8555], ["S", "8f", 0.1367, 0.4468, 0.6072], ["O", "4e", 0, 0.2865, 0.25], ["O", "4e", 0, 0.801, 0.25], ["O", "8f", 0.0958, 0.2082, 0.547], ["O", "8f", 0.0993, 0.3479, 0.0188], ["O", "8f", 0.1246, 0.4984, 0.6988], ["O", "8f", 0.1674, 0.2778, 0.4087], ["O", "8f", 0.1708, 0.2092, 0.898], ["O", "8f", 0.2299, 0.4289, 0.6697]], "relaxed_in": "r²SCAN+U (U = 3 eV on Cu)", "starting_structure": "a calculated one from the Open Quantum Materials Database"}, "values": {"mean_charges_e": {"Bi": 2.03, "Cu": 1.22, "S": 4.04, "O": -1.33}, "charges_of_unlike_sites_e": {"O1": -1.19, "O2": -1.2, "O3": -1.42, "O4": -1.42, "O5": -1.43, "O6": -1.2, "O7": -1.22, "O8": -1.43}, "mean_basin_volumes_Å3": {"Bi": 19.4, "Cu": 9.6, "S": 3.5, "O": 14.1}}, "ground_state": {"method": "r²SCAN+U", "program": "our DFT code", "energy_above_hull_meV_per_atom": 0, "magnetic_order": "antiferromagnetic"}, "run_times": {"this_property": ["Our DFT code, r²SCAN+U single point with Bader charges (88 atoms, 48 k-points, spin-polarised): 4.4 min on 32 vCPUs (AMD EPYC)."]}}